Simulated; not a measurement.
{"formula": "Rh6Ir2Pt", "space_group": "C2/m", "property": "band gap", "method": {"name": "HSE06, without phonons or spin–orbit coupling", "program": "dft", "known_error": "In our tests HSE06 closed several narrow gaps, of up to 0.3 eV, and an optical one of 0.75 eV. A zero can also be false where the real crystal has a lower symmetry."}, "structure": {"cell": {"a": 8.548, "b": 3.824, "c": 8.114, "beta": 108.36}, "sites": [["Rh", "4i", 0.0018, 0, 0.3366], ["Rh", "4i", 0.3295, 0, 0.7744], ["Rh", "4i", 0.3338, 0, 0.1134], ["Ir", "4i", 0.3332, 0, 0.4446], ["Pt", "2a", 0, 0, 0]], "relaxed_in": "r²SCAN", "starting_structure": "a calculated one from the Alexandria database"}, "values": {"band_gap_eV": 0.0, "band_gap_with_spin_orbit_eV": null}, "ground_state": {"method": "r²SCAN", "program": "dft", "energy_above_hull_meV_per_atom": 3, "band_gap_eV": 0.0, "band_gap_with_spin_orbit_eV": 0.0, "magnetic_order": "none"}, "notes_on_the_results": {"notes": ["HSE06 with spin–orbit coupling wasn't run, since so plain a metal would have no gap with it either."]}, "run_times": {"this_property": ["HSE06 single point with band energies (9 atoms, 144 k-points, bands at 13 k-points): 25 s on 16 vCPUs (AMD EPYC)."]}}